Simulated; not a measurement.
{"formula": "UHfN2", "space_group": "R-3m", "property": "orbital make-up of the electronic states", "method": {"name": "r²SCAN, with Löwdin's projections of the states", "program": "our DFT code", "known_error": "In our tests on 61 crystals, our DFT code and VASP agreed within 0.05 eV on a centre and 1 point on a share nine times in ten, but another choice of orbitals often changes a share by 10 to 60% of itself, and typically moves a centre by 0.1 eV, or by 0.3 for an early metal's d and 0.7 for a metal's p."}, "notes": ["Our DFT code projects the states on free atoms' orbitals, made orthogonal by Löwdin's method, and our own script averages over energy, so counts and shares are approximate.", "A shell's centre is the mean energy of the middle 80% of its filled states, over all its element's atoms, and its marks are the means around their 10% and 90% points. Its count includes its share of the bonds, so a formally empty shell has one too.", "What a shell has below the lowest energy that is counted, as in the 2s bands of N, O and F, is left out, so its count can be short.", "Energies are from the Fermi level, and states are counted down to −12 eV. A shell may have gaps between its marks, so its centre is a mean and needn't be a level. Weight in a distant band can pull a mark far out, and the centre too.", "In reality the 5f states of U are much changed by spin–orbit coupling and by correlation, which are left out, so their figures are only a rough guide.", "Densities of states are of both spins, and are converged to about 5%, except beside narrow peaks and in dips. Those at the Fermi level are averaged over about 0.1 eV, so beside a steep edge they take in its tail.", "The rest of the states lies in shells that aren't named, such as most elements' outer s, or in no orbital, as between the atoms. Most metals' empty p shells aren't projected on, so their neighbours' counts and shares take in part of that weight.", "The d shell of U is wide enough to take in part of the neighbours' states, so its weight in the filled states and at the Fermi level can be too high.", "These states are calculated without spin–orbit coupling, which would split Hf 5d.", "The remaining notes are on the crystal's structure and ground state.", "A partly filled 5f shell has several states in r²SCAN, and a calculation can end in one that is up to 0.1 eV per atom above the lowest, with another gap and another ranking of the magnetic orders. In our tests, r²SCAN's volumes for metals with moments on uranium ran from 4% too small to 7% too large. In our tests against measurement, r²SCAN bound U₂N₃ too strongly, by 0.12 to 0.15 eV per atom, though it had UN's formation energy right.", "DFT can miss strong correlation in the 5f bands of uranium, so the real states at the Fermi level may be quite different.", "r²SCAN can give a metal moments that are too large, or that the real one lacks, and can choose the wrong order."], "caution": "The crystal's structure or ground state is in some doubt; see the notes after the results.", "structure": {"cell": {"a": 3.246, "c": 17.198}, "sites": [["U", "3a", 0, 0, 0], ["Hf", "3b", 0, 0, 0.5], ["N", "6c", 0, 0, 0.2384]], "relaxed_in": "r²SCAN", "starting_structure": "a calculated one from the Materials Project"}, "values": {"filled_shells": {"U 6d": {"electrons_per_atom": 2.1, "centre_eV": -3.44, "lower_mark_eV": -6.3, "upper_mark_eV": -0.6}, "U 5f": {"electrons_per_atom": 2.9, "centre_eV": -1.07, "lower_mark_eV": -4.2, "upper_mark_eV": -0.3}, "Hf 5d": {"electrons_per_atom": 2.2, "centre_eV": -4.34, "lower_mark_eV": -6.4, "upper_mark_eV": -1.0}, "N 2p": {"electrons_per_atom": 3.9, "centre_eV": -4.67, "lower_mark_eV": -6.4, "upper_mark_eV": -3.4}}, "states_at_the_fermi_level_per_eV_per_atom": 0.33, "mean_states_per_eV_per_atom_in_ranges_from_the_fermi_level": {"−1.5 to 0 eV": 0.56, "−0.3 to 0 eV": 0.37, "0 to 0.3 eV": 0.43, "0 to 1.5 eV": 0.88}, "shares_at_the_fermi_level_percent": {"U 5f": 54, "U 6d": 20, "Hf 5d": 17, "N 2p": 7, "the rest": 3}, "states_at_the_fermi_level_per_eV_per_atom_of_its_element": {"U 6d": 0.26, "U 5f": 0.7, "Hf 5d": 0.22, "N 2p": 0.047}}, "ground_state": {"method": "r²SCAN", "program": "our DFT code", "energy_above_hull_meV_per_atom": 0, "magnetic_order": "ferromagnetic", "kind_of_order_is_decided_in_this_method": false}, "notes_on_the_results": {"notes": ["Within 1.5 eV of the Fermi level the density of states, per eV and atom and averaged over about 0.1 eV, is highest (1.92) at the upper end of that range. Within 1.5 eV of the Fermi level it is lowest (0.24) at the lower end of that range.", "The remaining notes are on the crystal's structure and ground state.", "The ground state's moments on uranium are the spins alone, without the orbital moments that spin–orbit coupling brings. The real moments on uranium, and their order, may be quite different, and in many such metals they vanish.", "The magnetic order is undecided, since the lowest states are too close to rank with confidence.", "Spin–orbit coupling takes the ground state's density of states at the Fermi level from 0.33 to 0.40 per eV per atom."]}, "run_times": {"this_property": ["Our DFT code, r²SCAN single point with density of states (4 atoms, 13×13×13 k-mesh, 24×24×24 k-mesh for the density of states, spin-polarised): 50 s on 16 vCPUs (Intel Xeon)."]}}